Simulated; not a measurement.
{"formula": "TmAgSe2", "space_group": "P2_12_12_1", "property": "piezoelectric response", "method": {"name": "r²SCAN, from the Berry phases and stresses of strained cells, the Born charges and the vibrations at Γ, at 0 K", "program": "our DFT code", "known_error": "In our tests of r²SCAN on three crystals like wurtzite, d₃₃ was 2 to 20% from the measured one, and a soft crystal's coefficients, or those whose electrons' and atoms' parts largely cancel, can be much further off; none of those tests used our PAW files with 4f in the core."}, "notes": ["The coefficients are the independent ones of one domain, in Voigt's notation, with x along a and y in the plane of a and b. e is for a held strain, and d for a free crystal. Both change sign in the inverted crystal.", "The remaining notes are on the crystal's structure and ground state.", "Tm is calculated as trivalent, with its 4f electrons held in the core, so their moment and levels are left out. Its PAW file is pslibrary's, regenerated with an added f projector that was set by agreement with VASP.", "Tm's empty 4f level may really lie below the conduction band, and narrow the gap.", "r²SCAN puts Cu's and Ag's filled d levels too high, so such a compound's gap is typically 0.6 to 1.1 eV too narrow, and can close."], "values": {"largest_longitudinal_e_C_per_m2": 0.08, "largest_longitudinal_d_pC_per_N": 1.5, "largest_shear_d_pC_per_N": 6.0, "size_of_hydrostatic_d_pC_per_N": 0.0, "largest_longitudinal_g_mV_m_per_N": 10.7, "largest_thickness_coupling_k2_percent": 0.0, "largest_shear_thickness_coupling_k2_percent": 0.3, "largest_clamped_film_e31f_C_per_m2": 0.14, "largest_harvesting_figure_GPa": 0.13, "e_C_per_m2": {"e14": 0.0, "e25": -0.06, "e36": -0.14}, "d_pC_per_N": {"d14": -0.2, "d25": -1.9, "d36": -6.0}, "elastic_constants_GPa": {"C11": 84.3, "C12": 40.0, "C13": 46.0, "C22": 86.2, "C23": 50.7, "C33": 103, "C44": 29.5, "C55": 29.7, "C66": 23.5}}, "structure": {"cell": {"a": 4.169, "b": 6.803, "c": 13.614}, "sites": [["Ag", "4a", 0.0122, 0.208, 0.3761], ["Tm", "4a", 0.2275, 0.7098, 0.3715], ["Se", "4a", 0.2271, 0.585, 0.7258], ["Se", "4a", 0.2324, 0.9846, 0.5276]], "relaxed_in": "r²SCAN", "starting_structure": "a calculated one from the Materials Project"}, "ground_state": {"method": "r²SCAN", "program": "our DFT code", "energy_above_hull_meV_per_atom": 5, "magnetic_order_without_4f_moments": "none"}, "notes_on_the_results": {"notes": ["The longitudinal e is largest in size along (x, y, z) = (0.58, 0.58, 0.58), at −0.08 C/m². Of that, +0.18 comes from the electrons with the atoms held, and −0.26 from the atoms' shifts, to which the vibration at 127 cm⁻¹ (66% Se and 29% Tm, by kinetic energy) gives −0.21.", "A plate's most nearly longitudinal thickness vibration has a coupling k² of under 0.1%, however the plate is cut. A shear thickness vibration's k² is up to 0.3%, with the normal along (x, y, z) = (0.00, 0.74, 0.67). Its motion is along (x, y, z) = (1.00, 0.00, 0.00), with an e of 0.10 C/m² in size and a stiffness at zero field of 26.3 GPa. The static permittivity along that normal is 15.7.", "In a film that its substrate holds in the plane, the transverse coefficient e₃₁,f, which is the charge on its faces for a stretch in the plane, is up to 0.14 C/m² in size, with the film's normal along c. With that normal, e₃₁,f is −0.14 C/m² for a stretch along (x, y, z) = (0.71, 0.71, 0.00), against +0.14 for one across that. Of the −0.14, +0.12 comes from the electrons with the atoms held, and −0.26 from the atoms' shifts, to which the vibration at 127 cm⁻¹ (66% Se and 29% Tm, by kinetic energy) gives −0.55. The harvesting figure e₃₁,f²/ε is up to 0.13 GPa, with the normal along c, where the film's relative permittivity is 16.9.", "In size, the largest longitudinal d is 1.5 pC/N, along (x, y, z) = (0.58, 0.58, 0.58). The largest voltage coefficient g of a plate with electrodes on its faces, which is d over the free crystal's permittivity, both along its normal, is 10.7 mV m/N, along (x, y, z) = (0.58, 0.58, 0.57). The largest shear coefficient of any cut is 6.0 pC/N in size, with the field along c, and the shear in the plane normal to the field. The crystal isn't polar, so an equal pressure on all sides gives no polarisation.", "The remaining notes are on the crystal's structure and ground state.", "The crystal lies 5 meV per atom above another structure of this formula, one built by analogy with a form of TmAgTe₂, in space group P-42_1m."]}, "run_times": {"this_property": ["Our DFT code, r²SCAN DFPT Γ-point phonons, permittivity and Born charges with their ground state (16 atoms, 48 k-points, 960-point k-mesh for the field's response in a reduced basis): 4.7 min on one H100 GPU.", "Our DFT code, r²SCAN single point with Berry-phase polarisation, 7 runs (16 atoms, 120 k-points): 67 s to 3.4 min each on 4 vCPUs, summing to 14 min.", "Together these used 55 vCPU-minutes and 4.7 min of an H100."]}}